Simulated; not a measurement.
{"material": "amorphous SiO₂/largely crystalline HfO₂ with an oxide layer of 50% Al and 50% Ti, at 3.6×10¹⁴ cations/cm²", "family": "thinner and thicker dipole layers between amorphous silica and largely crystalline hafnia", "design": {"dopant": "Al", "codopant": "Ti", "share": 50, "cations": 4}, "added_cations_1e14_per_cm2": {"Al": 1.81, "Ti": 1.81}, "method": "Learned potentials made this structure. NEP89 quenched the two films, and PET-MAD relaxed them, and then, with every mass set to 25 u, melted the middle of the stack at 5000 K, held it at 3200 K for 4.5 ps, cooled it to 1400 K in 9 ps and then to 100 K, and relaxed it. r²SCAN at 500 eV (PAW, Γ point, dipole correction) then relaxed it for up to 12 steps, towards 0.12 eV/Å. Atoms tagged 0 stayed where the potentials put them, and those tagged 2 moved as one body. The undoped stacks' and crystalline oxides' values were calculated beforehand in the DFT code, with the same PAW files. A threshold shift is the vacuum step of a blank, which is the same stack with a layer of HfO₂, less this stack's. The blank's layer has as many cations as this one. What HSE06 adds to the blank is taken from a blank with eight. No cell was tested for whether bonds still join the silica to the hafnia.", "check_against_measurements": "At this dose the method failed its check. With La, Al and Y, mean shifts from the blank were 0.165 V off, where predicting no shift gives 0.166, though the three came out in the measured order. From the stack with no layer, which wasn't the check's zero, they were 0.05 V off. The measured values were interpolated or scaled from other doses, and the other elements and quantities are unchecked at this one. Measured with Al alone, in other stacks: +40 mV for each 10¹⁴/cm² (Suarez-Segovia et al., IEEE Electron Device Letters), and +0.12 V for 0.56 nm of its oxide (Zheng et al., IEEE Transactions on Electron Devices, 2022). Measured with Ti alone, in other stacks: about +0.25 V for 1 nm of its oxide (Maeng et al., Applied Physics Letters 96, 082905, 2010).", "limits": "There is no silicon channel, gate metal or fixed charge, and the layer was put at the interface by hand. The potentials have no explicit long-range electrostatics. PET-MAD's energies favour large dipoles more than r²SCAN's do, so it probably exaggerates differences between layers. The slab's free faces can set its gap. The melt's height is fixed by an assumed volume for each oxide, which the added thickness mostly repeats.", "note": "This is one small glass. Its step scatters from glass to glass by 0.6 to 1.2 V, depending on the layer, so only the mean of many is a prediction. A state's shares are as the DFT code divides it among the atoms, and another division would give other shares.", "zero_of_the_shifts": "The blank only adds HfO₂ to HfO₂, which should shift nothing, yet its vacuum step lies 0.21 ± 0.05 V from that of the stack with no layer, for an unknown cause. So the zero of these shifts is unsure by about that much, and those from the blank were mostly more negative than the measured ones.", "threshold_shift_of_all_cells_V": {"mean": 0.027, "standard_error": 0.071, "cells": 127, "mean_from_the_stack_with_no_layer": 0.244}, "r2SCAN": {"vacuum_step_hafnia_less_silica_eV": -2.125, "slab_gap_eV": 3.218, "highest_filled_state_shares": {"Si": 0.02, "O": 0.95, "Hf": 0.02, "Al": 0.01, "Ti": 0.0}, "lowest_empty_state_shares": {"Si": 0.0, "O": 0.23, "Hf": 0.06, "Al": 0.0, "Ti": 0.71}, "threshold_shift_V": 1.522, "largest_force_left_eV_per_angstrom": 0.07, "dopants": {"Al": {"effective_coordination_number": 3.69, "oxygen_bond_angstrom": 1.771, "share_of_its_oxygens_on_Si": 0.43, "share_of_its_oxygens_on_Hf": 0.71}, "Ti": {"effective_coordination_number": 4.36, "oxygen_bond_angstrom": 1.844, "share_of_its_oxygens_on_Si": 0.12, "share_of_its_oxygens_on_Hf": 0.88}}, "Si_O_Si_bridges": 44, "oxygens_on_one_Si": 8, "O_O_bonds": 0}, "structure_from_the_learned_potentials": {"cell_angstrom": [10.5, 10.5, 28.0], "elements": "Si Si O O O O O Si O O Si O O O Si O O O Si O O Si Si O O O O Si O O O O Si O Si O Si O Si O O O O O Si O Si Si Si O O Si Si O O O O O O Si O O O O O Si O Si Si O Si O O O O Hf O Hf Hf Hf O O O O O O Hf Hf Hf O O O Hf Hf Hf O O O O O Hf O O O O Hf Hf O O Hf O Hf O O O Hf Hf O O O Hf Hf O O Hf O Hf Hf O Hf O Hf O O O O O O O O O O O O O O Al Ti Al O O O O Ti O", "tags": "00011101010000001100100100011011000111101101111110000000010110110001011022212212211211211212211211212222111122221212121212111122212211111111222211111111111", "positions_angstrom": [[7.484, 8.54, 6.364], [7.099, 0.85, 6.353], [1.597, 6.34, 6.022], [5.323, 0.055, 11.97], [5.359, 4.632, 12.251], [8.467, 9.226, 11.872], [4.735, 9.194, 9.031], [1.646, 7.855, 11.234], [6.748, 2.186, 5.486], [10.476, 0.473, 11.267], [2.865, 2.581, 6.489], [6.34, 3.605, 7.597], [8.898, 7.745, 6.411], [1.711, 3.65, 6.052], [1.023, 4.974, 6.664], [5.766, 0.5, 7.253], [2.72, 4.964, 12.687], [8.038, 4.553, 12.026], [5.43, 6.338, 6.128], [4.28, 2.982, 5.849], [6.512, 2.446, 11.284], [6.027, 9.98, 8.503], [9.657, 0.68, 8.183], [10.022, 2.914, 11.505], [5.428, 6.012, 7.743], [2.886, 7.628, 7.979], [1.308, 4.886, 8.266], [3.845, 4.052, 11.994], [1.679, 6.44, 10.412], [9.919, 5.189, 6.472], [6.646, 0.304, 9.754], [9.724, 2.428, 18.456], [6.574, 5.019, 8.38], [10.076, 2.051, 8.977], [5.82, 3.424, 6.056], [1.806, 2.091, 10.37], [5.711, 1.113, 10.804], [3.78, 2.541, 12.589], [1.396, 4.782, 13.661], [6.456, 7.503, 5.698], [4.353, 1.448, 10.009], [9.921, 5.144, 10.22], [7.07, 8.876, 7.912], [2.077, 7.845, 12.754], [6.619, 4.07, 11.391], [6.52, 4.768, 9.941], [9.625, 4.459, 11.655], [5.427, 10.279, 13.536], [9.662, 9.628, 10.832], [3.097, 2.569, 8.089], [2.08, 8.963, 5.893], [1.762, 10.338, 6.723], [2.645, 7.499, 6.374], [8.332, 1.097, 7.373], [2.472, 10.2, 8.167], [7.482, 9.965, 5.553], [10.321, 6.966, 8.422], [2.624, 8.839, 10.403], [4.007, 6.961, 5.685], [0.598, 5.872, 9.365], [1.444, 8.532, 16.16], [2.395, 1.121, 5.968], [9.362, 9.972, 9.256], [3.63, 3.932, 10.373], [0.201, 0.15, 7.053], [9.241, 6.435, 7.301], [7.943, 5.784, 7.993], [0.223, 1.886, 10.5], [3.154, 8.936, 8.901], [0.118, 8.341, 11.002], [3.2, 2.523, 9.682], [5.884, 4.93, 5.4], [5.654, 4.258, 20.583], [5.656, 7.759, 20.577], [8.181, 0.765, 20.778], [5.327, 7.758, 18.35], [8.178, 7.763, 20.774], [4.397, 0.758, 22.161], [2.866, 1.906, 14.205], [9.647, 4.261, 22.172], [2.927, 7.756, 20.768], [10.329, 8.302, 14.241], [4.394, 5.969, 18.566], [0.407, 0.772, 20.579], [0.016, 5.129, 12.818], [8.129, 6.697, 14.891], [4.399, 4.257, 22.166], [8.177, 2.939, 17.271], [1.382, 7.747, 18.157], [5.687, 2.511, 22.54], [1.709, 2.352, 18.914], [0.403, 4.259, 20.59], [9.647, 7.762, 22.161], [8.006, 6.203, 16.82], [5.692, 0.826, 18.459], [3.248, 2.504, 22.595], [6.95, 1.193, 16.901], [8.362, 9.524, 15.16], [0.439, 9.513, 22.524], [6.868, 4.424, 16.854], [1.816, 9.509, 21.056], [0.405, 7.758, 20.579], [2.931, 0.762, 20.77], [3.248, 9.507, 22.582], [9.761, 7.577, 17.271], [3.305, 9.701, 16.333], [0.522, 4.178, 18.379], [9.363, 4.728, 17.359], [8.498, 6.017, 22.594], [9.651, 0.763, 22.164], [5.658, 0.769, 20.581], [1.812, 2.509, 21.069], [1.755, 3.949, 16.954], [5.687, 9.51, 22.528], [9.965, 10.452, 16.987], [7.063, 6.011, 21.066], [5.629, 4.524, 18.521], [8.179, 4.262, 20.786], [7.024, 6.196, 18.84], [3.249, 6.012, 22.592], [0.426, 0.82, 18.494], [7.066, 9.513, 21.064], [6.117, 7.034, 16.56], [3.986, 0.015, 14.312], [8.435, 8.229, 13.639], [6.987, 2.572, 18.967], [4.396, 7.756, 22.156], [1.811, 6.006, 21.068], [8.5, 9.512, 22.592], [3.04, 2.461, 17.173], [0.438, 6.014, 22.54], [7.063, 2.513, 21.071], [5.284, 9.345, 16.548], [1.391, 3.22, 14.09], [6.459, 9.503, 18.948], [6.496, 0.882, 14.08], [4.592, 2.841, 18.328], [1.439, 5.938, 18.918], [6.094, 8.764, 13.856], [3.624, 7.932, 15.068], [8.5, 2.511, 22.6], [5.687, 6.01, 22.533], [0.439, 2.508, 22.543], [2.928, 4.258, 20.783], [1.347, 9.572, 18.941], [8.75, 2.243, 15.457], [1.955, 7.536, 14.457], [7.753, 0.796, 15.334], [5.357, 8.038, 15.319], [2.085, 0.922, 16.074], [3.332, 8.236, 17.908], [3.827, 0.517, 17.856], [1.498, 5.905, 14.802], [10.029, 8.898, 16.028], [3.962, 2.804, 15.462]]}, "structure_after_r2SCAN": {"cell_angstrom": [10.5, 10.5, 28.0], "elements": "Si Si O O O O O Si O O Si O O O Si O O O Si O O Si Si O O O O Si O O O O Si O Si O Si O Si O O O O O Si O Si Si Si O O Si Si O O O O O O Si O O O O O Si O Si Si O Si O O O O Hf O Hf Hf Hf O O O O O O Hf Hf Hf O O O Hf Hf Hf O O O O O Hf O O O O Hf Hf O O Hf O Hf O O O Hf Hf O O O Hf Hf O O Hf O Hf Hf O Hf O Hf O O O O O O O O O O O O O O Al Ti Al O O O O Ti O", "tags": "00011101010000001100100100011011000111101101111110000000010110110001011022212212211211211212211211212222111122221212121212111122212211111111222211111111111", "positions_angstrom": [[7.484, 8.54, 6.364], [7.099, 0.85, 6.353], [1.597, 6.34, 6.022], [5.307, 0.178, 12.005], [5.364, 4.651, 12.24], [8.45, 9.395, 11.834], [4.735, 9.194, 9.031], [1.646, 7.899, 11.251], [6.748, 2.186, 5.486], [10.518, 0.512, 11.242], [2.865, 2.581, 6.489], [6.34, 3.605, 7.597], [8.898, 7.745, 6.411], [1.711, 3.65, 6.052], [1.023, 4.974, 6.664], [5.766, 0.5, 7.253], [2.739, 5.101, 12.683], [8.056, 4.559, 12.032], [5.43, 6.338, 6.128], [4.28, 2.982, 5.849], [6.552, 2.478, 11.259], [6.027, 9.98, 8.503], [9.657, 0.68, 8.183], [10.071, 2.947, 11.541], [5.428, 6.012, 7.743], [2.886, 7.628, 7.979], [1.308, 4.886, 8.266], [3.828, 4.153, 11.972], [1.656, 6.48, 10.43], [9.919, 5.189, 6.472], [6.64, 0.307, 9.758], [10.106, 2.819, 18.264], [6.574, 5.019, 8.38], [10.076, 2.051, 8.977], [5.82, 3.424, 6.056], [1.816, 2.154, 10.362], [5.726, 1.162, 10.786], [3.682, 2.651, 12.586], [1.415, 4.991, 13.673], [6.456, 7.503, 5.698], [4.369, 1.523, 10.015], [9.938, 5.143, 10.225], [7.07, 8.876, 7.912], [2.136, 7.957, 12.755], [6.637, 4.098, 11.388], [6.522, 4.792, 9.943], [9.646, 4.492, 11.673], [5.461, 10.529, 13.581], [9.685, 9.681, 10.818], [3.097, 2.569, 8.089], [2.08, 8.963, 5.893], [1.762, 10.338, 6.723], [2.645, 7.499, 6.374], [8.332, 1.097, 7.373], [2.472, 10.2, 8.167], [7.482, 9.965, 5.553], [10.321, 6.966, 8.422], [2.602, 8.87, 10.391], [4.007, 6.961, 5.685], [0.604, 5.881, 9.366], [1.596, 8.898, 16.144], [2.395, 1.121, 5.968], [9.383, 9.967, 9.245], [3.612, 4.007, 10.358], [0.201, 0.15, 7.053], [9.241, 6.435, 7.301], [7.943, 5.784, 7.993], [0.24, 1.934, 10.49], [3.154, 8.936, 8.901], [0.102, 8.38, 11.078], [3.207, 2.581, 9.675], [5.884, 4.93, 5.4], [6.005, 4.712, 20.511], [6.007, 8.212, 20.504], [8.532, 1.219, 20.705], [5.557, 8.175, 18.317], [8.529, 8.217, 20.702], [4.748, 1.212, 22.088], [2.869, 2.12, 14.25], [9.998, 4.714, 22.1], [3.278, 8.209, 20.695], [10.436, 8.721, 14.226], [4.709, 6.373, 18.623], [0.758, 1.225, 20.507], [0.024, 5.216, 12.818], [8.298, 7.031, 14.859], [4.75, 4.71, 22.094], [8.51, 3.299, 17.15], [1.485, 8.173, 18.179], [6.038, 2.964, 22.468], [2.052, 2.838, 18.878], [0.754, 4.712, 20.517], [9.998, 8.215, 22.089], [8.269, 6.552, 16.792], [6.029, 1.265, 18.418], [3.599, 2.958, 22.523], [7.217, 1.574, 16.818], [8.5, 9.947, 15.135], [0.79, 9.967, 22.451], [7.175, 4.776, 16.786], [2.166, 9.963, 20.984], [0.756, 8.211, 20.506], [3.282, 1.215, 20.698], [3.599, 9.96, 22.509], [9.936, 7.949, 17.272], [3.484, 10.008, 16.436], [0.844, 4.592, 18.305], [9.668, 5.109, 17.266], [8.848, 6.47, 22.522], [10.002, 1.216, 22.092], [6.009, 1.222, 20.509], [2.162, 2.962, 20.997], [2.15, 4.438, 16.934], [6.038, 9.963, 22.456], [10.126, 10.784, 17.011], [7.414, 6.465, 20.993], [5.969, 4.958, 18.464], [8.53, 4.716, 20.714], [7.369, 6.592, 18.789], [3.6, 6.465, 22.52], [0.847, 1.232, 18.252], [7.417, 9.967, 20.992], [6.322, 7.315, 16.564], [4.022, 0.252, 14.393], [8.526, 8.576, 13.657], [7.355, 2.997, 18.887], [4.747, 8.21, 22.083], [2.162, 6.46, 20.996], [8.851, 9.966, 22.52], [3.365, 2.904, 17.186], [0.789, 6.467, 22.468], [7.414, 2.966, 20.999], [5.435, 9.576, 16.544], [1.428, 3.456, 14.213], [6.758, 9.934, 18.865], [6.489, 1.203, 14.048], [4.942, 3.265, 18.28], [1.715, 6.376, 18.863], [6.195, 9.057, 13.918], [3.75, 8.148, 15.101], [8.85, 2.965, 22.527], [6.038, 6.464, 22.46], [0.79, 2.962, 22.47], [3.279, 4.711, 20.711], [1.694, 10.024, 18.88], [8.932, 2.618, 15.285], [2.107, 7.766, 14.478], [7.874, 1.208, 15.184], [5.474, 8.254, 15.338], [2.13, 1.304, 16.42], [3.513, 8.564, 17.916], [4.186, 0.923, 17.787], [1.508, 6.165, 14.764], [10.169, 9.281, 16.006], [4.095, 3.007, 15.366]]}, "run_times": ["melt and quench of 2 cells with the learned potential PET-MAD, 64 runs (155 atoms): 1,878 to 4,129 s each on 4 vCPUs (AMD EPYC, Intel Xeon).", "r²SCAN relaxation, 128 runs (155 atoms): 105 to 705 s each on 16 vCPUs (AMD EPYC, Intel Xeon).", "HSE06 single point, 4 runs (155 atoms): 358 to 824 s each on 16 vCPUs (AMD EPYC, Intel Xeon)."]}